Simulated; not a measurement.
{"material": "amorphous ZnSnO₃", "defect": "C in place of O", "method": "These results are calculated by density functional theory, in the hybrid HSE06 unless a key names another functional. The film is modelled by 6 periodic cells, with no surface, which were chosen from 8 for a low energy and a wide gap. First the learned potential PET-MAD-S 1.6 quenched them from the melt at about 60 K/ps, with springs to keep hot anions from pairing. r²SCAN then aged each by keeping whichever of over 100 local disturbances lowered it, and r²SCAN+rVV10 relaxed it to zero stress. Plain r²SCAN then relaxed its atoms once more. Each site is a random O atom of a cell. The film only relaxes about the defect, and isn't melted or annealed with it, so an impurity that was there during growth may be bonded otherwise. Our plane-wave PAW DFT code relaxed each charge at fixed volume and spin, first in r²SCAN (500 eV) from distorted starts and from the neighbouring charges' structures, and then in HSE06 (450 eV) from the best of those, at the k-point (¼, ¼, ¼), with Γ too for the band edges. Spin–orbit coupling and zero-point motion are left out. Charged cells have Kumagai and Oba's correction, and vertical levels that of Gake et al., both in our own code, with the film's dielectric constants from perturbation theory in r²SCAN, at Γ in one to three of its cells.", "known_error": "In our tests, mostly on vacancies, H and main-group guests in oxides and nitrides, a site's thermodynamic level in HSE06 moved by 0.05 eV in VASP at the same structures (root mean square), by 0.2 in a cell four times as large, and by 0.2 with 60% more starts, which moved a mean of six sites by 0.1. Most hardly moved, and a few by 1 eV or more. Those starts moved HSE06's vertical levels by 0.4 eV, and formation energies in both HSE06 and r²SCAN by 0.2, apart from two sites in Si₃N₄. Where we compared them, HSE06's gaps of such cells lay from about 1.5 eV under measured ones (SiO₂ and AlN) to about 1 over (Nb₂O₅), so whether a level near an edge is in a real film's gap isn't settled.", "check_against_measurements": "In HSE06, eleven vertical levels in amorphous oxides were 0.9 eV from measured absorption, photoemission and detrapping energies (root mean square), which misses our bar of 0.6, though an absorption also has the attraction that these leave out. The error in a change was 1.2 eV, against 2.1 for predicting none. HSE06's thermodynamic levels in two silicate glasses failed against redox potentials in melts: under 80% of pairs were in order, and changes were worse than predicting none. A melt compensates each charge and these cells don't, and the errors follow the defect's charge, by about 1 eV for each unit.", "definitions": "A level is the Fermi level at which two relaxed charges are equal in energy, whatever barrier lies between them. A vertical level keeps the atoms of its first charge, and has no attraction between electron and hole. Each method's edges are its own highest filled and lowest empty levels of the same cell with nothing added. They can be tail states, and they and the film's own traps can lie on the miscoordinated atoms that a fast quench leaves. U is the level at which a charge gains an electron less that at which it loses one. It is given only at sites where every carrier is on or beside the defect, so its mean needn't be the difference of the mean levels. A carrier counts as spread if under about half of it lies in a sphere of 15 atoms' volume. So small a cell can't hold a shallow, hydrogen-like state. A state with no unpaired electron is spin-restricted. Each method has its own state of each charge, which is the lowest that it found, except that one with a spread carrier has to be 0.7 eV lower to count, and one with a carrier trapped elsewhere 0.5 eV. Charges that weren't tried can be lower, as the film itself can trap further carriers. A bond is any contact within 0.45 Å of the covalent radii's sum that no third atom bridges at over 80°. Formation energies have the Fermi level at the method's own valence edge, and exchange atoms with graphite and O₂ molecules. They leave out what the glass itself gained, where undoing the defect shows a gain. An atom's spin or share is that in its Voronoi cell.", "charges_tried": ["+2", "+1", "0", "−1", "−2"], "site": "5 of 6", "place_angstrom": [1.72, 7.09, 3.13], "bonds_of_the_O_that_was_there_in_r2scan": "Zn at 1.95, Sn at 2.06, Sn at 2.11 Å", "the_host_cells_atoms_by_number_of_bonds_in_r2scan": {"O": {"3": 44, "4": 19}, "Sn": {"5": 6, "6": 15}, "Zn": {"3": 1, "4": 15, "5": 5}}, "structure_before_relaxing_made_from_the_r2scan_host": {"lattice_angstrom": [[10.829, -0.054, -0.116], [-0.051, 10.991, 0.168], [-0.115, 0.17, 10.831]], "positions_angstrom": {"O1": [5.59, 1.34, 6.99], "O2": [10.02, 7.13, 3.83], "O3": [5.53, 1.42, 10.45], "O4": [0.97, 8.15, 5.74], "O5": [3.1, 6.61, 8.19], "O6": [7.96, 2.64, 5.92], "O7": [8.58, 5.85, 9.74], "O8": [3.0, 1.12, 8.79], "O9": [9.78, 3.94, 2.46], "O10": [4.75, 8.95, 3.37], "O11": [2.29, 5.01, 5.63], "O12": [2.45, 0.02, 1.31], "O13": [3.14, 5.42, 10.56], "O14": [0.18, 4.65, 10.52], "O15": [4.3, 9.68, 7.27], "O16": [6.32, 9.38, 0.71], "O17": [3.99, 10.98, 5.03], "O18": [1.65, 11.0, 6.86], "O19": [8.86, 8.48, 10.56], "O20": [10.04, 9.82, 4.89], "O21": [0.06, 1.63, 1.02], "O22": [8.53, 11.06, 10.57], "O23": [6.7, 10.26, 5.08], "O24": [7.37, 0.75, 2.51], "O25": [5.36, 3.75, 1.13], "O26": [0.18, 2.15, 6.53], "O27": [10.34, 6.23, 1.42], "O28": [4.1, 4.98, 3.24], "O29": [10.47, 1.85, 9.08], "O30": [9.43, 8.11, 7.89], "O31": [7.02, 9.9, 8.58], "O32": [8.67, 6.55, 5.96], "O33": [-0.08, 9.27, 1.86], "O34": [9.08, 0.14, 7.23], "O35": [9.76, 4.13, 7.56], "O36": [1.73, 3.93, 8.41], "O37": [7.68, 6.02, 1.39], "O38": [1.74, 1.89, 4.02], "O39": [0.34, 10.25, 9.75], "O40": [8.08, 3.14, 0.38], "O41": [8.03, 9.15, 2.89], "O42": [6.97, 3.7, 3.3], "O43": [9.81, 1.39, 3.95], "O44": [5.64, 7.29, 9.68], "O45": [4.26, 2.4, 3.42], "O46": [1.15, 7.55, 10.08], "O47": [1.65, 4.16, 2.46], "O48": [5.39, 4.43, 5.74], "O49": [2.81, 2.67, 11.07], "O50": [6.69, 6.54, 3.9], "O51": [7.55, 2.42, 8.59], "O52": [7.12, 5.17, 7.52], "O53": [5.1, 3.88, 8.73], "O54": [4.78, 6.73, 1.62], "O55": [3.26, 2.58, 6.41], "O56": [4.83, 0.5, 1.97], "O57": [1.57, 10.34, 3.98], "O58": [0.53, 6.11, 7.54], "O59": [10.59, 4.4, 4.78], "O60": [3.67, 9.74, 10.33], "O61": [3.77, 7.46, 5.21], "O62": [6.07, 7.85, 6.53], "Sn63": [9.12, 9.78, 8.98], "Sn64": [6.37, 3.23, 7.13], "Sn65": [3.69, 0.75, 10.75], "Sn66": [3.3, 4.15, 1.37], "Sn67": [0.3, 5.53, 3.24], "Sn68": [3.69, 3.75, 4.83], "Sn69": [9.11, 6.01, 7.84], "Sn70": [0.68, 4.13, 6.64], "Sn71": [3.1, 0.59, 3.19], "Sn72": [9.31, 4.73, 0.6], "Sn73": [6.05, 5.35, 2.4], "Sn74": [2.3, 6.93, 6.41], "Sn75": [0.51, 0.6, 5.14], "Sn76": [6.04, 2.21, 2.37], "Sn77": [6.69, 6.14, 5.83], "Sn78": [0.55, 8.67, 3.74], "Sn79": [3.68, 0.59, 6.79], "Sn80": [4.95, 9.14, 5.39], "Sn81": [1.51, 5.75, 9.39], "Sn82": [6.21, 10.0, 2.59], "Sn83": [9.23, 2.17, 7.5], "Zn84": [6.58, 10.94, 10.15], "Zn85": [8.8, 9.61, 1.2], "Zn86": [7.02, 11.01, 6.89], "Zn87": [3.4, 3.05, 8.45], "Zn88": [4.63, 5.74, 9.18], "Zn89": [8.48, 10.83, 4.2], "Zn90": [3.67, 7.14, 3.21], "Zn91": [6.38, 3.17, 10.1], "Zn92": [0.3, 2.49, 2.72], "Zn93": [9.81, 8.19, 5.99], "Zn94": [5.59, 8.6, 8.3], "Zn95": [10.76, 7.73, 0.39], "Zn96": [8.34, 7.21, 2.96], "Zn97": [9.13, 1.87, 10.69], "Zn98": [0.98, 0.76, 8.34], "Zn99": [8.88, 3.23, 4.21], "Zn100": [0.57, 10.82, 0.89], "Zn101": [7.39, 7.23, 10.49], "Zn102": [1.99, 9.17, 9.72], "Zn103": [4.83, 8.13, 0.33], "Zn104": [0.9, 2.86, 10.41], "C105": [1.72, 7.09, 3.13]}}, "gap_in_hse06_ev": 2.44, "gap_in_r2scan_ev": 1.25, "levels": [{"charges": "+2/+1", "above_valence_edge_in_hse06_ev": null, "below_conduction_edge_in_hse06_ev": null, "notes_on_hse06": ["Here there is no value, as a carrier is spread over the cell at charge +1."]}, {"charges": "+1/0", "above_valence_edge_in_hse06_ev": null, "below_conduction_edge_in_hse06_ev": null, "notes_on_hse06": ["Here there is no value, as a carrier is spread over the cell at charge +1."]}, {"charges": "0/−1", "above_valence_edge_in_hse06_ev": 3.09, "below_conduction_edge_in_hse06_ev": -0.65, "above_valence_edge_in_r2scan_ev": 2.09, "notes_on_hse06": ["Here it lies above the conduction edge, so charge −1 is at best metastable."]}, {"charges": "−1/−2", "above_valence_edge_in_hse06_ev": 2.83, "below_conduction_edge_in_hse06_ev": -0.39, "above_valence_edge_in_r2scan_ev": 1.93, "notes_on_hse06": ["Here it lies above the conduction edge, so charge −2 is at best metastable."]}, {"charges": "+2/0", "above_valence_edge_in_hse06_ev": 3.19, "below_conduction_edge_in_hse06_ev": -0.75, "above_valence_edge_in_r2scan_ev": 2.2, "notes_on_hse06": ["Here it lies above the conduction edge, so charge 0 is at best metastable."]}, {"charges": "0/−2", "above_valence_edge_in_hse06_ev": 2.96, "below_conduction_edge_in_hse06_ev": -0.52, "above_valence_edge_in_r2scan_ev": 2.01, "notes_on_hse06": ["Here it lies above the conduction edge, so charge −2 is at best metastable."]}], "vertical_levels": [{"from_charge": "0", "to_charge": "+1", "above_valence_edge_in_hse06_ev": 0.85, "below_conduction_edge_in_hse06_ev": 1.59}, {"from_charge": "−1", "to_charge": "0", "above_valence_edge_in_hse06_ev": 1.05, "below_conduction_edge_in_hse06_ev": 1.39}, {"from_charge": "−2", "to_charge": "−1", "above_valence_edge_in_hse06_ev": 1.4, "below_conduction_edge_in_hse06_ev": 1.04}], "u_by_charge_in_hse06_ev": {"−1": -0.26}, "states_in_hse06": [{"charge": "+2", "unpaired_electrons": 0, "carriers": "on or beside the defect", "lowest_of_the_charges_tried_at_fermi_levels": "throughout the gap", "formation_energy_in_r2scan_ev": 1.91, "correction_included_in_hse06_ev": 0.48, "bonds_of_the_added_C": "O at 1.25, O at 1.29, Zn at 1.92 Å", "new_bonds_between_anions": ["O4–C105 at 1.29 Å", "O61–C105 at 1.25 Å"], "shortest_new_or_shortened_unbridged_contacts_between_the_films_cations": ["Sn74–Zn102 at 2.86 Å"], "other_minima": [{"uncorrected_energy_over_this_in_hse06_ev": 0.63, "unpaired_electrons": 0}], "unpaired_electrons_tried_in_either_method": [0, 2], "starts": {"HSE06": 2, "r²SCAN": 13}, "largest_force_ev_per_angstrom": 0.021, "relaxed_positions_of_atoms_that_moved_over_0.15_angstrom": {"O3": [5.58, 1.46, 10.76], "O4": [1.52, 7.28, 4.02], "O7": [8.77, 5.94, 9.67], "O10": [5.11, 8.76, 3.58], "O11": [2.19, 4.89, 5.36], "O20": [9.96, 9.83, 5.07], "O23": [7.03, 9.99, 5.53], "O24": [7.21, 0.65, 2.66], "O27": [10.64, 6.17, 1.44], "O28": [4.24, 4.92, 3.12], "O30": [9.35, 8.27, 7.83], "O32": [8.4, 6.82, 5.97], "O37": [7.84, 5.99, 1.37], "O40": [8.15, 3.26, 0.26], "O42": [6.96, 3.47, 3.15], "O45": [4.09, 2.38, 3.2], "O50": [6.66, 6.31, 3.84], "O54": [5.12, 6.7, 1.46], "O56": [4.73, 0.27, 2.03], "O57": [1.46, 10.25, 4.1], "O58": [0.43, 6.25, 7.54], "O59": [10.36, 4.49, 4.85], "O61": [3.07, 8.11, 5.31], "O62": [5.61, 7.6, 6.45], "Sn67": [0.22, 5.45, 3.35], "Sn69": [9.14, 6.12, 7.73], "Sn70": [0.72, 4.27, 6.58], "Sn73": [6.22, 5.14, 2.25], "Sn74": [1.75, 7.93, 7.33], "Sn76": [5.9, 2.06, 2.18], "Sn77": [6.57, 6.03, 5.79], "Sn78": [0.1, 8.85, 3.75], "Sn80": [5.05, 9.26, 5.48], "Zn86": [7.07, 11.2, 7.13], "Zn89": [8.37, 10.97, 4.26], "Zn90": [4.15, 7.01, 3.0], "Zn93": [8.61, 8.76, 6.1], "Zn102": [1.98, 9.22, 9.88], "Zn103": [4.92, 8.1, 0.17], "C105": [2.78, 7.49, 4.26]}}, {"charge": "+1", "unpaired_electrons": 1, "carriers": "some spread over the cell", "bonds_of_the_added_C": "O at 1.25, O at 1.29, Zn at 1.92 Å", "new_bonds_between_anions": ["O4–C105 at 1.29 Å", "O61–C105 at 1.25 Å"], "shortest_new_or_shortened_unbridged_contacts_between_the_films_cations": ["Sn74–Zn102 at 2.86 Å"], "atoms_with_most_spin": [{"atom": "Sn76", "spin": 0.05, "from_the_added_atom_angstrom": 6.6, "bonds": "O at 1.99, O at 2.01, O at 2.10, O at 2.11, O at 2.18, O at 2.36 Å"}], "other_minima": [{"uncorrected_energy_over_this_in_hse06_ev": 1.09, "unpaired_electrons": 1, "carriers": "on or beside the defect"}, {"uncorrected_energy_over_this_in_hse06_ev": 1.55, "unpaired_electrons": 1, "carriers": "on or beside the defect"}], "unpaired_electrons_tried_in_either_method": [1, 3], "starts": {"HSE06": 6, "r²SCAN": 13}, "largest_force_ev_per_angstrom": 0.018, "relaxed_positions_of_atoms_that_moved_over_0.15_angstrom": {"O3": [5.59, 1.46, 10.77], "O4": [1.52, 7.29, 4.05], "O7": [8.77, 5.95, 9.68], "O10": [5.14, 8.73, 3.6], "O11": [2.18, 4.89, 5.35], "O20": [9.96, 9.84, 5.07], "O23": [7.04, 9.99, 5.54], "O24": [7.22, 0.63, 2.66], "O27": [10.65, 6.18, 1.45], "O28": [4.25, 4.92, 3.12], "O30": [9.35, 8.27, 7.84], "O32": [8.4, 6.82, 5.97], "O37": [7.85, 5.99, 1.37], "O40": [8.16, 3.26, 0.26], "O42": [6.97, 3.47, 3.15], "O45": [4.1, 2.38, 3.18], "O50": [6.67, 6.3, 3.85], "O54": [5.13, 6.71, 1.47], "O56": [4.73, 0.23, 2.03], "O57": [1.46, 10.25, 4.1], "O58": [0.43, 6.25, 7.54], "O59": [10.35, 4.49, 4.86], "O61": [3.09, 8.1, 5.32], "O62": [5.62, 7.6, 6.47], "Sn67": [0.24, 5.44, 3.36], "Sn69": [9.14, 6.12, 7.73], "Sn70": [0.72, 4.27, 6.58], "Sn73": [6.23, 5.15, 2.25], "Sn74": [1.75, 7.93, 7.32], "Sn76": [5.92, 2.06, 2.16], "Sn77": [6.57, 6.02, 5.79], "Sn78": [0.09, 8.86, 3.75], "Sn80": [5.07, 9.26, 5.49], "Sn82": [6.22, 9.89, 2.49], "Zn86": [7.07, 11.2, 7.14], "Zn89": [8.38, 10.98, 4.27], "Zn90": [4.14, 7.01, 3.01], "Zn93": [8.61, 8.76, 6.1], "Zn103": [4.92, 8.1, 0.18], "C105": [2.78, 7.5, 4.27]}}, {"charge": "0", "unpaired_electrons": 0, "carriers": "on or beside the defect", "formation_energy_in_r2scan_ev": 6.32, "bonds_of_the_added_C": "O at 1.49, Zn at 1.97, Sn at 2.12, Sn at 2.22 Å", "new_bonds_between_anions": ["O4–C105 at 1.49 Å"], "other_minima": [{"uncorrected_energy_over_this_in_hse06_ev": -0.43, "unpaired_electrons": 0, "carriers": "some spread over the cell"}], "unpaired_electrons_tried_in_either_method": [0, 2], "starts": {"HSE06": 2, "r²SCAN": 20}, "largest_force_ev_per_angstrom": 0.005, "relaxed_positions_of_atoms_that_moved_over_0.15_angstrom": {"O2": [9.89, 7.32, 4.0], "O4": [1.67, 7.75, 5.14], "O5": [3.28, 6.56, 8.25], "O10": [4.84, 8.83, 3.45], "O11": [2.34, 4.82, 5.63], "O17": [3.88, 10.79, 5.06], "O23": [6.7, 10.37, 4.97], "O27": [10.29, 6.38, 1.54], "O28": [4.11, 4.74, 3.19], "O30": [9.33, 8.07, 7.74], "O32": [8.4, 6.31, 5.92], "O33": [-0.18, 9.38, 1.69], "O35": [9.72, 4.27, 7.63], "O38": [1.92, 2.02, 4.08], "O45": [4.45, 2.16, 3.57], "O48": [5.31, 4.29, 5.7], "O52": [6.77, 5.29, 7.6], "O55": [3.31, 2.45, 6.47], "O57": [1.4, 10.54, 3.9], "O58": [0.81, 6.2, 7.41], "O61": [4.35, 7.04, 5.44], "O62": [6.41, 8.06, 6.5], "Sn67": [0.38, 5.62, 3.34], "Sn68": [3.61, 3.51, 4.79], "Sn69": [8.73, 6.0, 7.84], "Sn74": [2.64, 6.65, 6.42], "Sn77": [6.33, 6.17, 5.81], "Sn78": [0.36, 8.86, 3.55], "Zn88": [4.77, 5.65, 9.19], "Zn93": [9.41, 8.07, 5.79], "C105": [1.79, 7.29, 3.72]}}, {"charge": "−1", "unpaired_electrons": 1, "carriers": "on or beside the defect", "formation_energy_in_r2scan_ev": 8.41, "correction_included_in_hse06_ev": 0.1, "bonds_of_the_added_C": "Zn at 1.92, Sn at 2.10, Sn at 2.13 Å", "atoms_with_most_spin": [{"atom": "C105", "spin": 0.83}], "other_minima": [{"uncorrected_energy_over_this_in_hse06_ev": 0.16, "unpaired_electrons": 1, "carriers": "some spread over the cell"}], "unpaired_electrons_tried_in_either_method": [1], "starts": {"HSE06": 2, "r²SCAN": 14}, "largest_force_ev_per_angstrom": 0.013, "relaxed_positions_of_atoms_that_moved_over_0.15_angstrom": {"O2": [9.95, 7.24, 3.93], "O27": [10.21, 6.31, 1.49], "O45": [4.38, 2.28, 3.62], "O57": [1.48, 10.47, 3.92]}}, {"charge": "−2", "unpaired_electrons": 0, "formation_energy_in_r2scan_ev": 10.34, "correction_included_in_hse06_ev": 0.36, "bonds_of_the_added_C": "Zn at 1.92, Sn at 2.12, Sn at 2.15, Sn at 2.25 Å", "other_minima": [{"uncorrected_energy_over_this_in_hse06_ev": 0.12, "unpaired_electrons": 0}], "unpaired_electrons_tried_in_either_method": [0], "starts": {"HSE06": 2, "r²SCAN": 9}, "largest_force_ev_per_angstrom": 0.007, "relaxed_positions_of_atoms_that_moved_over_0.15_angstrom": {"O2": [9.99, 7.25, 3.99], "O4": [1.06, 8.35, 6.05], "O5": [2.95, 6.5, 7.91], "O10": [4.85, 8.83, 3.43], "O11": [2.26, 4.8, 5.69], "O13": [3.11, 5.45, 10.4], "O17": [3.89, 10.8, 5.06], "O23": [6.68, 10.39, 4.96], "O28": [4.13, 4.77, 3.16], "O32": [8.5, 6.44, 5.96], "O35": [9.57, 4.1, 7.54], "O38": [1.9, 2.04, 4.07], "O45": [4.45, 2.21, 3.58], "O47": [1.65, 4.17, 2.28], "O52": [6.87, 5.23, 7.53], "O54": [4.79, 6.58, 1.53], "O57": [1.46, 10.54, 3.92], "O58": [0.26, 6.08, 7.56], "O61": [4.36, 7.15, 5.47], "O62": [6.44, 8.12, 6.52], "Sn66": [3.32, 4.24, 1.24], "Sn68": [3.59, 3.59, 4.79], "Sn69": [8.94, 5.99, 7.82], "Sn70": [0.53, 4.19, 6.66], "Sn74": [2.38, 6.88, 5.92], "Sn77": [6.43, 6.23, 5.85], "Sn78": [0.64, 8.71, 3.89], "Sn81": [1.46, 5.82, 9.23], "Zn88": [4.54, 5.76, 8.95], "Zn90": [3.71, 7.12, 3.04], "C105": [1.92, 7.03, 3.73]}}]}